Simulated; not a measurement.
{"property": "capture of carriers at a defect's level", "host": "wurtzite AlN", "formula": "AlN", "space_group": "P6_3mc", "defect": "Ge on a site of Al next to Si on a site of Al", "symbol": "Ge_Al–Si_Al", "level": "(+1/0)", "method": "Every value is calculated by DFT, and not measured, in our plane-wave PAW DFT code. Each is under its method's name: the screened hybrid HSE06; DD-r²SCAN, which is r²SCAN with a share of 1/ε∞ = 0.236 of unscreened exact exchange; the middle-range hybrid HISS; or plain r²SCAN, whose gap is too narrow. The cell has 160 sites, on r²SCAN's lattice, with one mean-value k-point and smooth cutoffs centred on 480 eV (HSE06 and HISS) and 510 eV (DD-r²SCAN and r²SCAN). Each charge's start came from a search of many sites, shapes and spins in r²SCAN and HSE06, on an earlier build. HSE06 relaxed those starts. To find two states that a downhill path joins, one charge's structure is then given the other charge and relaxed. Each method relaxed both states at those spins, and followed each along the line through the minima, with closed shells kept unpolarised. Lower electronic states were searched for at both minima's structures, and not at the other points. The points take a looser SCF tolerance than the default, which moved a test's energy by under 0.2 meV. Where the carrier leaves its orbital on the defect, the difference of the two curves is extended as a straight line. Levels have Kumagai and Oba's correction (Phys. Rev. B 89, 195205), and count from that method's own band edges. The ions beyond the cell are added, as a second vibration that a point charge displaces, to the relaxation energies, Huang–Rhys factors, light, barriers and cross-sections. Cross-sections follow Alkauskas, Yan and Van de Walle (Phys. Rev. B 90, 075202), on each method's anharmonic curves. All take HSE06's electron–phonon coupling with the bands within 26 meV of the edge, uncorrected for the cell's charge, and a point charge's Sommerfeld factor at HSE06's harmonic mean mass. That analysis is by our own code. There is no spin–orbit coupling, dispersion term, vibrational entropy or narrowing of the gap by vibrations.", "lab_check": {"result": "This kind missed most of the marks that were set before it was compared with measurements. Only its levels passed. The figures are HSE06's, mostly for Si, Ge and GaN, and no gate oxide or silicon nitride was checked.", "levels": "Passed in HSE06 and DD-r²SCAN, and missed in the other two. 55 of 57 were found, and missed by 0.13 eV on average (10% of the gap), and by up to 0.67. DD-r²SCAN's missed by 0.13, HISS's by 0.18 and r²SCAN's by 0.28. Differences within a host missed by 0.14 eV, which is 90% of their mean size, though those over 0.2 eV had the right sign in 93% of pairs. The only three in oxides (Ga₂O₃ and ZnO) were all about 0.4 eV too shallow (34 to 71% of their depth). HSE06's gaps of GaN and AlN are 8% too narrow, and the other hybrids' 5 to 16% too wide. Oxides' gaps may be further off.", "relaxation_energies": "Missed. 20 were too large by 0.17 eV on average (53% of the measured mean), as an offset and not a factor, and the other hybrids' were larger still. In GaN about 0.07 eV of that comes from how the measured ones are defined. Changes within a host were good to 28%, and those over 0.1 eV had the right sign in 96% of pairs. Ten phonon energies were 37% too low, largely as they leave out the ions beyond the cell.", "light": "Missed. All 16 energies were too low, by 0.45 eV on average (17%; DD-r²SCAN's missed by 12% and HISS's by 11%) and by up to 1.3 in ZnO, though changes over 0.2 eV within a host all had the right sign. Ten widths in GaN were within 11% on average, but their order was unreliable.", "cross_sections": "Missed badly. 30 of 44 got a value. The 16 that release under three times their relaxation energy were off by a median factor of 10, and by up to 10⁵. The other 14 were off by a median factor of about 6,000, and by up to 10¹⁰ or more, nearly all too low, as were all 7 at attractive centres.", "barriers": "Missed. The cross-sections' own had a value for only 11, which missed by 0.02 eV on average, or as much as their size. Of the 16 classical barriers on the curves, 8 were under 0.1 eV, and the rest were 0.12 to 2.3 eV. So a high barrier or a small cross-section here doesn't show that the real capture is slow."}, "known_error": "A random sample, of 69 levels of 25 defects, was repeated in HSE06 in a cell about twice as large, at one k-point. In gaps over 2 eV the levels moved by 0.3% of the gap on average, the relaxation energies by 1.5% of their mean and the barriers by 5% of theirs. In narrower gaps those were 1.3%, 7% and 27%, the last mostly in a few cases. Cross-sections typically moved under twofold, but at worst by over 10⁵ (in Ge). By the later, fuller set of those repeats, about one in nine distances between the minima, and one in seven Huang–Rhys factors, moved by 10% or more. Searching 26 crossings in all coordinates changed their barriers by about 20% of their mean, and lowered 5 by over 0.1 eV. In a small cell, VASP's HSE06 repeated 172 sums of the two relaxation energies to 0.3% of their mean in the wider gaps, and to 0.5% in the narrower. In one more it ended in another electronic state, and was 55% higher. A barrier that rests on an extended curve is rough. Searching 61 defects again, with three times the random moves, found a lower state at 7 of their 183 stable charges (4%).", "definitions": "Q is the mass-weighted distance along the straight line from the higher charge's minimum (x = 0) to the lower's (x = 1). A charge's relaxation energy is its energy at the other's structure above its own minimum. Its phonon energy is from the cell's curvature along Q about that minimum, and its Huang–Rhys factor counts the phonons in its relaxation. A barrier on the curves is the least classical energy at which the two states meet, with the carrier at its band's edge. Tunnelling or a crossing off the line can make a real activation energy far lower, and a repulsive centre's field adds to it. Marcus's is (released − λ)²/4λ, for the mean relaxation energy λ, where the two are within twofold. A capture is inverted if it releases more than the final charge's relaxation energy. Light's energies are vertical ones, between the level and that band's edge. They're given where they lie in the gap and both charges keep the carrier on the defect, and don't show that it glows. A width is at half height, for a Gaussian. It takes one vibration along the line for all those in the cell, and so is narrower than they would give wherever soft and stiff ones both take part. A cross-section is for direct capture by many phonons alone, into one final structure, and is the coefficient over √(3kT/m), with the density-of-states mass. It leaves out capture through excited or hydrogen-like states, other vibrations, Auger capture and light, so a real one can be far larger. The carrier is taken to be in its band, though many oxides trap holes by themselves. A host's atom between the sites, with an empty site beside it, has sometimes just swung aside by about 1 Å, with its bonds whole. A small v is a vacancy.", "notes_with_values_in_HSE06_unless_they_name_another_method": ["Some of these results are doubtful; see the notes after them."], "band_gap_eV": {"HSE06": 5.59, "DD-r²SCAN": 6.65, "HISS": 6.62, "r²SCAN": 4.91}, "level_above_valence_band_eV": {"HSE06": 3.81, "DD-r²SCAN": 4.42, "HISS": 4.34, "r²SCAN": 3.3}, "distance_between_the_minima_u½Å": {"HSE06": 2.14, "DD-r²SCAN": 2.07, "HISS": 2.08, "r²SCAN": 2.07}, "longest_move_of_an_atom_Å": {"HSE06": 0.42, "DD-r²SCAN": 0.4, "HISS": 0.4, "r²SCAN": 0.39}, "part_of_each_relaxation_energy_from_ions_beyond_the_cell_eV": 0.2, "states": [{"charge": 1, "net_spin_μB": 1, "structure_in_HSE06": "One Ge lies on a 4-fold site of Al, with 4 N at 1.93 to 2.24 Å. One Si lies on a 4-fold site of Al, with 4 N at 1.72 to 1.80 Å. Those two atoms are 3.22 Å apart.", "relaxation_energy_eV": {"HSE06": 1.26, "DD-r²SCAN": 1.3, "HISS": 1.34, "r²SCAN": 1.2}, "phonon_energy_meV": {"HSE06": 46, "DD-r²SCAN": 48, "HISS": 49, "r²SCAN": 46}, "Huang_Rhys_factor": {"HSE06": 25.0, "DD-r²SCAN": 25.0, "HISS": 25.0, "r²SCAN": 24.0}}, {"charge": 0, "net_spin_μB": 0, "structure_in_HSE06": "One Ge lies on a 4-fold site of Al, with 3 N at 2.00 Å. One Si lies on a 4-fold site of Al, with 4 N at 1.65 to 1.83 Å. Those two atoms are 3.30 Å apart.", "relaxation_energy_eV": {"HSE06": 1.25, "DD-r²SCAN": 1.3, "HISS": 1.37, "r²SCAN": 1.18}, "phonon_energy_meV": {"HSE06": 44, "DD-r²SCAN": 46, "HISS": 47, "r²SCAN": 44}, "Huang_Rhys_factor": {"HSE06": 26.0, "DD-r²SCAN": 26.0, "HISS": 27.0, "r²SCAN": 24.0}}], "electron_capture": {"reaction": "Ge_Al–Si_Al(+1) + e⁻ → Ge_Al–Si_Al(0)", "centre": "attractive", "energy_released_eV": {"HSE06": 1.78, "DD-r²SCAN": 2.23, "HISS": 2.27, "r²SCAN": 1.6}, "barrier_rests_on_an_extended_curve_in": "DD-r²SCAN", "barrier_on_the_curves_eV": {"HSE06": 0.07, "r²SCAN": 0.05}, "Marcus's_barrier_eV": {"HSE06": 0.05, "DD-r²SCAN": 0.17, "HISS": 0.16, "r²SCAN": 0.04}, "emitted_light_eV": {"HSE06": 0.53, "DD-r²SCAN": 0.93, "HISS": 0.9, "r²SCAN": 0.43}, "its_width_at_0_K_eV": {"DD-r²SCAN": 0.62, "HISS": 0.64}, "absorbed_light_that_frees_the_carrier_eV": {"HSE06": 3.04, "DD-r²SCAN": 3.53, "HISS": 3.61, "r²SCAN": 2.81}, "doubts_on_the_cross_section": "A value over 1.4e-13 cm² passes what s-wave scattering allows at 300 K, so it only shows that the capture is very fast.", "direct_multiphonon_cross_section_at_300_K_cm²": {"HSE06": 1.3e-13, "DD-r²SCAN": 7.5e-15, "HISS": 1.2e-14, "r²SCAN": 1.9e-13}, "its_range_among_the_hybrids_in_decades": 1.2, "in_HSE06": {"coupling_eV_per_u½Å": 0.1, "coupling_taken_at": "Ge_Al–Si_Al(0)", "Sommerfeld_factor_at_300_K": 11.0, "coefficient_at_300_K_cm³_per_s": 2.7e-06, "cross_section_cm²": {"150 K": 1.9e-13, "450 K": 1.1e-13}, "its_activation_energy_near_300_K_eV": -0.01}}, "hole_capture": {"reaction": "Ge_Al–Si_Al(0) + h⁺ → Ge_Al–Si_Al(+1)", "centre": "neutral", "energy_released_eV": {"HSE06": 3.81, "DD-r²SCAN": 4.42, "HISS": 4.34, "r²SCAN": 3.3}, "barrier_on_the_curves_eV": {"DD-r²SCAN": "over 2.5"}, "Marcus's_barrier_eV": {"HSE06": 1.3, "DD-r²SCAN": 1.87, "HISS": 1.65, "r²SCAN": 0.94}, "emitted_light_eV": {"HSE06": 2.55, "DD-r²SCAN": 3.12, "HISS": 3.0, "r²SCAN": 2.1}, "its_width_at_0_K_eV": {"HSE06": 0.6, "DD-r²SCAN": 0.62, "HISS": 0.62, "r²SCAN": 0.59}, "absorbed_light_that_frees_the_carrier_eV": {"HSE06": 5.07, "DD-r²SCAN": 5.72, "HISS": 5.71, "r²SCAN": 4.48}, "doubts_on_the_cross_section": "In HSE06 the capture releases over three times its relaxation energy, where one vibration gives far too little, and other routes usually take over.", "direct_multiphonon_cross_section_at_300_K_cm²": {"HSE06": "under 1e-24", "DD-r²SCAN": "under 1e-24", "HISS": "under 1e-24", "r²SCAN": 3.4e-23}, "in_HSE06": {"coupling_eV_per_u½Å": 0.029, "coupling_taken_at": "Ge_Al–Si_Al(+1)", "Sommerfeld_factor_at_300_K": 1.0}}, "agreement_between_methods": {"the_level_lies": {"in the gap's upper half": "HSE06, DD-r²SCAN, HISS and r²SCAN"}, "the_lower_barrier_on_the_curves_is": {"the electron's": "HSE06, DD-r²SCAN, HISS and r²SCAN"}, "the_electron's_capture_is": {"inverted": "HSE06, DD-r²SCAN, HISS and r²SCAN"}, "the_hole's_capture_is": {"inverted": "HSE06, DD-r²SCAN, HISS and r²SCAN"}, "range_of_λ_among_the_hybrids_as_percent_of_its_mean": 7}, "atoms_in_HSE06": {"orbital_that_takes_the_carrier": "By Löwdin's projections at x = 0.5 and one k-point, which can make like atoms differ, it has 36% on Ge1 (mostly s), 22% on N1 (mostly p) and 11% on N7 (mostly p), and 2% on the half of the atoms that is furthest from the defect.", "bonds_and_near_distances_that_change_most_Å_from_+1_to_0": ["N1–Ge1 2.242 → 2.626", "N5–Ge1 1.930 → 2.002", "N6–Ge1 1.931 → 2.002", "N1–Si1 1.715 → 1.652", "Al2–N1 1.885 → 1.839", "N1–Al1 1.886 → 1.842"], "columns": "atom | place at x = 0, in Å from the defect's middle | move to x = 1, in Å | moments at x = 0 and 1, in μB | Bader charges likewise", "nearest_atoms": ["Ge1 | -0.80 0.46 1.32 | 0.07 -0.03 0.06 | 0.29 0.00 | 1.55 1.08", "Si1 | 0.80 -0.46 -1.32 | 0.06 -0.04 -0.04 | 0.03 0.00 | 3.13 3.13", "N1 | 0.96 -0.56 0.38 | 0.33 -0.20 -0.17 | 0.21 0.00 | -2.27 -2.40", "N2 | 0.73 -2.14 -1.88 | -0.02 -0.03 -0.07 | 0.01 0.00 | -2.46 -2.47", "N3 | 2.22 0.43 -1.88 | 0.02 0.03 -0.07 | 0.01 0.00 | -2.46 -2.47", "N4 | -0.70 0.40 -1.82 | 0.02 -0.01 0.01 | 0.00 0.00 | -2.45 -2.45", "N5 | -2.38 -0.40 0.65 | -0.02 0.01 0.01 | 0.05 0.00 | -2.23 -2.26", "N6 | -0.85 2.27 0.65 | -0.02 0.03 0.01 | 0.05 0.00 | -2.23 -2.26", "N7 | -0.90 0.51 3.28 | -0.05 0.03 0.09 | 0.13 0.00 | -2.23 -2.30", "Al1 | 2.32 0.46 1.21 | -0.01 -0.03 -0.02 | 0.02 0.00 | 2.48 2.48", "Al2 | 0.76 -2.25 1.20 | 0.03 0.01 -0.02 | 0.02 0.00 | 2.48 2.48"]}, "curves_in_HSE06": {"columns": "x | Q in u½Å | the cell's energy in eV above its own minimum, of Ge_Al–Si_Al(+1) | of Ge_Al–Si_Al(0). Brackets mark a point that the curve leaves out, as one charge's electrons are changing their state there or before it, and a dash one that wasn't obtained.", "points": ["-1.69 | -3.61 | 3.184 | –", "-1.19 | -2.53 | 1.342 | (3.428)", "-0.73 | -1.55 | 0.571 | (2.611)", "-0.35 | -0.75 | 0.141 | 1.821", "0.00 | 0.00 | 0.000 | 1.054", "0.25 | 0.53 | 0.071 | 0.601", "0.50 | 1.07 | 0.280 | 0.267", "0.75 | 1.60 | 0.615 | 0.066", "1.00 | 2.14 | 1.064 | 0.000", "1.36 | 2.91 | 1.895 | 0.137", "1.76 | 3.76 | 3.041 | 0.598", "2.17 | 4.63 | 4.444 | 1.405", "2.58 | 5.52 | 6.129 | 2.610"]}, "host_crystal": {"primitive_cell_Å": ["3.1071 0.0000 0.0000", "-1.5536 2.6908 0.0000", "0.0000 0.0000 4.9789"], "supercell_matrix": [[-4, 0, 0], [1, -2, 2], [2, 5, 0]], "nearest_image_Å": 12.4, "means_over_directions_in_r²SCAN": {"optical_permittivity": 4.24, "static_permittivity": 8.23, "mean_longitudinal_optical_phonon_meV": 113}, "masses_of_one_band_and_valley_in_HSE06": {"electron": {"density_of_states": 0.3, "harmonic_mean": 0.3}, "hole": {"density_of_states": 1.6, "harmonic_mean": 0.64}}}, "notes_on_the_results": {"notes_with_values_in_HSE06_unless_they_name_another_method": ["Ge_Al–Si_Al(+1) is never the lowest charge (a negative U), by at least 0.34 eV: +2 and 0 are equal at 4.08 eV from the valence band's edge.", "This Ge_Al–Si_Al(0) lies 0.08 eV above the lowest that was found at that charge, and so is metastable. The level between the two charges' lowest states is at 3.74 eV from the valence band's edge."]}, "run_times": ["HSE06 relaxation and search for lower electronic states in our DFT code, 4 runs (160 atoms): 17 to 30 s each on one H100.", "HSE06 in our DFT code: both charges' relaxations, the points of both curves, and the searches for lower electronic states (160 atoms): 112 s on one H100.", "HSE06 relaxation of the perfect supercell, and band edges in the primitive cell, in our DFT code (160 atoms): 16 s on one H200.", "HSE06 electron–phonon couplings with the band edges in our DFT code (160 atoms): 84 s on one H100.", "DD-r²SCAN in our DFT code: both charges' relaxations, the points of both curves, and the searches for lower electronic states (160 atoms): 146 s on one H100.", "DD-r²SCAN relaxation of the perfect supercell, and band edges in the primitive cell, in our DFT code (160 atoms): 17 s on one H200.", "HISS in our DFT code: both charges' relaxations, the points of both curves, and the searches for lower electronic states (160 atoms): 163 s on one H100.", "HISS relaxation of the perfect supercell, and band edges in the primitive cell, in our DFT code (160 atoms): 34 s on one H200.", "r²SCAN in our DFT code: both charges' relaxations, the points of both curves, and the searches for lower electronic states (160 atoms): 848 s on 32 vCPUs (AMD EPYC 9755).", "r²SCAN relaxation of the perfect supercell, and band edges in the primitive cell, in our DFT code (160 atoms): 12 s on one H200."]}